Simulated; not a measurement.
{"material": "amorphous SiO₂/largely crystalline HfO₂ with an oxide layer of 75% Y and 25% Gd", "family": "dipole layers between amorphous silica and largely crystalline hafnia", "design": {"dopant": "Y", "codopant": "Gd", "share": 25}, "added_cations_1e14_per_cm2": {"Gd": 1.81, "Y": 5.44}, "method": "Learned potentials made this structure. NEP89 quenched the two films, and PET-MAD relaxed them, and then, with every mass set to 25 u, melted the middle of the stack at 5000 K, held it at 3200 K for 4.5 ps, cooled it to 1400 K in 9 ps and then to 100 K, and relaxed it. r²SCAN in VASP at 420 eV (PAW, Γ point, dipole correction) then relaxed it for up to 12 steps, towards 0.12 eV/Å. Atoms tagged 0 stayed where the potentials put them, and those tagged 2 moved as one body. A threshold shift is the vacuum step of a blank, which is the same stack with a layer of HfO₂, less this stack's. The learned potential is poor for open 4f shells, so it melted Y in place of Gd, and only the DFT relaxation tells the two apart. There Gd is trivalent, with its 4f electrons held in the core, so their levels are left out of the gap. Our DFT code has no PAW file of Eu, Gd or Yb with 4f in the core, so VASP calculated these cells. The undoped ones are our DFT code's.", "check_against_measurements": "This method missed its check: for six elements, differences between mean shifts were 0.32 V off, where 0.25 was allowed and predicting no change gives 0.44. That supports a large change's direction, and not its size. The other quantities are unchecked. Measured with Gd alone, in other stacks: about −0.35 V from a cap of unknown dose, though +0.11 V without the gate's silicon overlayer (Caraveo-Frescas et al., Applied Physics Letters, 2012). Measured with Y alone, in other stacks: −0.14 V for 0.1 nm of its oxide, and −0.22 V for 0.7 nm (Zheng et al., IEEE Transactions on Electron Devices, 2022).", "limits": "There is no silicon channel, gate metal or fixed charge, and the layer was put at the interface by hand. The potentials have no explicit long-range electrostatics. PET-MAD's energies favour large dipoles more than r²SCAN's do, so it probably exaggerates differences between layers. The slab's free faces can set its gap. The melt's height is fixed by an assumed volume for each oxide, which the added thickness mostly repeats.", "note": "This is one small glass. Its step scatters from glass to glass by 0.6 to 1.2 V, depending on the layer, so only the mean of many is a prediction. A state's shares are of its weight inside VASP's PAW spheres, and another division would give other shares.", "zero_of_the_shifts": "The blank only adds HfO₂ to HfO₂, which should shift nothing, yet its vacuum step lies 0.26 ± 0.05 V from that of the stack with no layer, for an unknown cause. So the zero of these shifts is unsure by about that much, and those from the blank were mostly more negative than the measured ones.", "threshold_shift_of_all_cells_V": {"mean": -0.417, "standard_error": 0.066, "cells": 128, "mean_from_the_stack_with_no_layer": -0.152}, "r2SCAN": {"vacuum_step_hafnia_less_silica_eV": -0.795, "slab_gap_eV": 4.392, "highest_filled_state_shares": {"O": 0.95, "Si": 0.0, "Hf": 0.05, "Y": 0.0, "Gd": 0.0}, "lowest_empty_state_shares": {"O": 0.2, "Si": 0.02, "Hf": 0.48, "Y": 0.27, "Gd": 0.03}, "threshold_shift_V": -0.865, "largest_force_left_eV_per_angstrom": 0.07, "dopants": {"Gd": {"effective_coordination_number": 6.25, "oxygen_bond_angstrom": 2.312, "share_of_its_oxygens_on_Si": 0.15, "share_of_its_oxygens_on_Hf": 0.85}, "Y": {"effective_coordination_number": 5.03, "oxygen_bond_angstrom": 2.254, "share_of_its_oxygens_on_Si": 0.56, "share_of_its_oxygens_on_Hf": 0.48}}, "Si_O_Si_bridges": 43, "oxygens_on_one_Si": 10, "O_O_bonds": 0}, "structure_from_the_learned_potentials": {"cell_angstrom": [10.5, 10.5, 29.0], "elements": "O O O O O O Si O O O O Si O Si O O O O O O Si Si O O O Si O O Si Si O O Si O O O Si Si O O O Si O Si O Si O O O O O Si Si Si O O Si Si O Si O Si O Si O O O Si O O O Si O Hf Hf O O Hf O Hf Hf O O Hf O O Hf O O O O O Hf Hf Hf O O O O O O Hf O Hf O O O Hf O Hf O Hf Hf Hf O O Hf O O O O O O Hf O O O O O O O O Hf O O O Hf Hf O O Hf Hf O O O O O Y Gd Y Y O O O O O Y O O Y O O Y Gd", "tags": "01110010100100101010101110010100001011001011010001100111001001001101110112221122112222222111111122212222122211122111112121111222112112212122211111111111111111111111", "positions_angstrom": [[5.513, 0.102, 5.526], [9.728, 0.812, 9.948], [10.184, 6.553, 12.49], [6.416, 6.829, 9.801], [1.048, 9.253, 6.29], [4.401, 6.578, 8.414], [4.406, 3.358, 9.718], [0.268, 1.223, 5.485], [5.899, 9.781, 12.47], [9.171, 1.807, 7.471], [7.974, 6.078, 5.357], [7.975, 2.795, 13.147], [6.774, 4.021, 6.335], [9.333, 6.546, 8.099], [7.296, 1.525, 13.831], [2.059, 8.61, 8.603], [7.735, 8.057, 11.551], [5.366, 3.629, 8.417], [9.161, 6.642, 9.712], [2.837, 3.448, 8.977], [5.151, 7.647, 9.283], [8.251, 4.642, 6.135], [4.899, 4.617, 10.794], [7.558, 5.442, 11.495], [8.442, 4.038, 14.089], [6.03, 10.327, 8.54], [4.247, 4.987, 6.372], [6.662, 10.32, 10.051], [10.263, 1.562, 8.624], [2.496, 8.564, 10.184], [8.074, 7.434, 7.544], [4.642, 2.486, 6.118], [9.298, 1.867, 5.851], [9.106, 3.44, 5.413], [8.455, 10.35, 11.989], [2.879, 0.58, 6.025], [7.112, 9.619, 11.486], [1.098, 6.063, 11.836], [4.71, 0.629, 7.999], [7.489, 8.835, 5.43], [2.985, 0.787, 12.953], [4.408, 0.924, 6.41], [1.7, 7.468, 11.146], [1.942, 0.758, 11.775], [7.22, 0.104, 7.487], [6.076, 4.713, 11.899], [5.75, 8.758, 8.303], [9.016, 5.047, 7.525], [2.831, 7.26, 6.469], [0.42, 0.299, 12.311], [2.256, 10.056, 10.717], [1.318, 0.357, 6.405], [1.547, 7.996, 7.196], [1.531, 3.417, 9.993], [1.954, 5.698, 13.19], [1.239, 4.84, 10.774], [7.268, 7.373, 6.11], [4.265, 6.544, 6.792], [1.262, 9.98, 15.054], [5.257, 3.793, 6.804], [1.049, 0.831, 7.942], [1.813, 5.526, 14.827], [5.643, 7.14, 6.15], [7.098, 10.354, 5.875], [4.573, 2.071, 10.641], [4.094, 8.24, 10.347], [0.276, 7.023, 7.478], [9.583, 0.893, 11.563], [1.582, 7.086, 15.368], [0.241, 3.051, 9.101], [8.124, 0.929, 5.213], [7.793, 6.769, 10.568], [2.077, 4.826, 20.198], [0.415, 2.054, 23.356], [0.416, 7.309, 23.355], [5.668, 3.207, 23.778], [9.382, 6.35, 17.965], [6.037, 3.199, 18.246], [9.169, 8.459, 23.779], [9.166, 9.894, 22.251], [0.19, 0.469, 16.526], [9.066, 9.865, 20.101], [2.16, 8.457, 23.781], [7.415, 7.31, 23.36], [7.415, 0.805, 21.77], [3.915, 0.805, 21.768], [2.166, 4.643, 22.258], [5.666, 8.458, 23.787], [9.166, 6.016, 23.728], [0.209, 0.967, 18.53], [0.216, 3.787, 18.242], [2.418, 2.351, 19.278], [7.567, 0.74, 19.744], [2.344, 7.698, 17.277], [0.415, 5.772, 19.234], [7.051, 7.43, 18.487], [7.419, 3.531, 21.963], [3.916, 6.056, 21.773], [0.419, 6.048, 21.775], [1.932, 1.614, 16.344], [0.417, 3.522, 21.966], [3.915, 7.307, 23.359], [5.663, 0.767, 23.725], [2.164, 9.892, 22.249], [6.167, 3.163, 16.165], [0.416, 8.772, 21.956], [2.168, 6.015, 23.729], [5.667, 4.648, 22.254], [1.735, 9.586, 17.551], [0.295, 2.483, 19.785], [5.758, 10.027, 20.024], [5.665, 9.895, 22.255], [9.169, 4.645, 22.257], [7.608, 5.827, 19.492], [5.745, 4.996, 19.988], [2.21, 10.11, 20.164], [3.236, 0.068, 15.953], [3.919, 7.369, 18.693], [2.164, 3.204, 23.786], [5.462, 2.153, 19.834], [3.916, 3.53, 21.969], [3.867, 8.607, 16.325], [6.949, 9.261, 16.533], [3.787, 0.994, 19.656], [0.652, 4.583, 15.483], [9.164, 0.764, 23.723], [3.916, 8.778, 21.97], [0.415, 0.798, 21.771], [1.05, 7.655, 19.136], [9.295, 4.976, 20.221], [7.414, 6.057, 21.775], [2.072, 5.725, 17.884], [8.362, 7.837, 16.776], [9.166, 3.206, 23.783], [5.664, 6.016, 23.727], [8.887, 2.211, 20.049], [7.416, 2.061, 23.352], [3.805, 5.567, 19.449], [7.415, 8.779, 21.968], [2.164, 0.762, 23.722], [3.915, 2.057, 23.354], [0.456, 9.55, 19.266], [4.227, 0.409, 17.759], [3.22, 4.911, 15.374], [6.617, 3.208, 12.239], [9.263, 1.77, 16.048], [9.176, 2.363, 12.117], [9.134, 3.971, 16.408], [5.413, 8.908, 18.083], [5.093, 1.234, 12.713], [0.472, 8.448, 13.855], [9.168, 7.934, 14.819], [1.685, 2.21, 11.082], [5.833, 5.458, 13.324], [7.086, 1.414, 17.949], [4.345, 4.329, 17.873], [8.199, 6.261, 13.678], [4.784, 0.78, 14.988], [7.414, 6.126, 15.745], [6.86, 0.91, 15.834], [9.698, 9.295, 17.358], [7.621, 4.35, 18.152], [5.449, 5.033, 15.48], [2.253, 3.606, 17.146]]}, "structure_after_r2SCAN": {"cell_angstrom": [10.5, 10.5, 29.0], "elements": "O O O O O O Si O O O O Si O Si O O O O O O Si Si O O O Si O O Si Si O O Si O O O Si Si O O O Si O Si O Si O O O O O Si Si Si O O Si Si O Si O Si O Si O O O Si O O O Si O Hf Hf O O Hf O Hf Hf O O Hf O O Hf O O O O O Hf Hf Hf O O O O O O Hf O Hf O O O Hf O Hf O Hf Hf Hf O O Hf O O O O O O Hf O O O O O O O O Hf O O O Hf Hf O O Hf Hf O O O O O Y Gd Y Y O O O O O Y O O Y O O Y Gd", "tags": "01110010100100101010101110010100001011001011010001100111001001001101110112221122112222222111111122212222122211122111112121111222112112212122211111111111111111111111", "positions_angstrom": [[5.513, 0.102, 5.526], [9.723, 0.768, 9.905], [10.16, 6.628, 12.367], [6.405, 6.866, 9.8], [1.048, 9.253, 6.29], [4.401, 6.578, 8.414], [4.389, 3.38, 9.702], [0.268, 1.223, 5.485], [5.928, 9.812, 12.48], [9.171, 1.807, 7.471], [7.974, 6.078, 5.357], [8.0, 2.918, 13.004], [6.774, 4.021, 6.335], [9.333, 6.546, 8.099], [7.375, 1.597, 13.642], [2.059, 8.61, 8.603], [7.732, 8.059, 11.55], [5.366, 3.629, 8.417], [9.182, 6.7, 9.696], [2.837, 3.448, 8.977], [5.131, 7.662, 9.285], [8.251, 4.642, 6.135], [4.854, 4.656, 10.742], [7.585, 5.436, 11.384], [8.456, 4.18, 13.911], [6.03, 10.327, 8.54], [4.247, 4.987, 6.372], [6.674, 10.327, 10.051], [10.263, 1.562, 8.624], [2.5, 8.665, 10.168], [8.074, 7.434, 7.544], [4.642, 2.486, 6.118], [9.298, 1.867, 5.851], [9.106, 3.44, 5.413], [8.521, 10.322, 11.962], [2.879, 0.58, 6.025], [7.134, 9.634, 11.495], [1.064, 6.159, 11.702], [4.71, 0.629, 7.999], [7.489, 8.835, 5.43], [3.004, 0.828, 12.952], [4.408, 0.924, 6.41], [1.642, 7.625, 11.117], [1.978, 0.863, 11.749], [7.22, 0.104, 7.487], [6.067, 4.798, 11.806], [5.75, 8.758, 8.303], [9.016, 5.047, 7.525], [2.831, 7.26, 6.469], [0.447, 0.375, 12.238], [2.302, 10.182, 10.659], [1.318, 0.357, 6.405], [1.547, 7.996, 7.196], [1.52, 3.482, 9.966], [1.967, 5.725, 12.977], [1.203, 4.968, 10.597], [7.268, 7.373, 6.11], [4.265, 6.544, 6.792], [1.227, 10.143, 14.835], [5.257, 3.793, 6.804], [1.049, 0.831, 7.942], [1.83, 5.72, 14.61], [5.643, 7.14, 6.15], [7.098, 10.354, 5.875], [4.561, 2.08, 10.599], [4.082, 8.279, 10.342], [0.276, 7.023, 7.478], [9.582, 0.925, 11.51], [1.622, 7.304, 15.064], [0.232, 3.044, 9.106], [8.124, 0.929, 5.213], [7.803, 6.797, 10.529], [2.148, 5.167, 19.896], [0.482, 2.414, 23.046], [0.483, 7.669, 23.044], [5.735, 3.568, 23.467], [9.426, 6.636, 17.683], [6.085, 3.514, 17.988], [9.236, 8.819, 23.468], [9.233, 10.254, 21.94], [0.221, 0.714, 16.268], [9.146, 10.187, 19.818], [2.228, 8.817, 23.47], [7.482, 7.671, 23.049], [7.482, 1.165, 21.459], [3.982, 1.165, 21.457], [2.233, 5.004, 21.947], [5.733, 8.819, 23.476], [9.233, 6.377, 23.417], [0.268, 1.247, 18.259], [0.264, 4.072, 18.018], [2.458, 2.649, 19.008], [7.66, 1.04, 19.468], [2.358, 7.987, 16.971], [0.468, 6.067, 18.931], [7.115, 7.748, 18.238], [7.486, 3.891, 21.652], [3.983, 6.416, 21.462], [0.486, 6.408, 21.464], [1.926, 1.852, 16.025], [0.484, 3.882, 21.655], [3.982, 7.667, 23.048], [5.73, 1.127, 23.414], [2.232, 10.252, 21.939], [6.19, 3.433, 15.933], [0.482, 9.132, 21.646], [2.235, 6.375, 23.418], [5.734, 5.008, 21.943], [1.797, 9.885, 17.29], [0.353, 2.738, 19.536], [5.821, 10.383, 19.743], [5.732, 10.256, 21.945], [9.236, 5.006, 21.946], [7.664, 6.141, 19.215], [5.796, 5.349, 19.713], [2.28, 10.431, 19.872], [3.227, 0.325, 15.638], [3.939, 7.663, 18.355], [2.231, 3.564, 23.475], [5.455, 2.504, 19.55], [3.983, 3.89, 21.658], [3.865, 8.888, 16.002], [7.016, 9.542, 16.28], [3.843, 1.306, 19.358], [0.664, 4.808, 15.284], [9.232, 1.124, 23.412], [3.984, 9.139, 21.659], [0.482, 1.158, 21.461], [1.086, 7.946, 18.826], [9.352, 5.322, 19.935], [7.482, 6.418, 21.464], [2.098, 6.028, 17.573], [8.412, 8.109, 16.536], [9.233, 3.567, 23.472], [5.731, 6.377, 23.417], [8.949, 2.521, 19.784], [7.483, 2.421, 23.042], [3.861, 5.897, 19.157], [7.482, 9.139, 21.658], [2.231, 1.122, 23.411], [3.982, 2.417, 23.043], [0.539, 9.836, 18.992], [4.234, 0.719, 17.464], [3.242, 5.119, 15.143], [6.596, 3.296, 12.155], [9.294, 2.01, 15.821], [9.177, 2.425, 11.962], [9.173, 4.196, 16.212], [5.438, 9.221, 17.803], [5.15, 1.308, 12.627], [0.443, 8.664, 13.586], [9.175, 8.136, 14.594], [1.702, 2.341, 11.124], [5.838, 5.632, 13.17], [7.154, 1.757, 17.724], [4.418, 4.675, 17.596], [8.194, 6.428, 13.538], [4.846, 1.066, 14.816], [7.404, 6.394, 15.567], [6.904, 1.17, 15.662], [9.755, 9.545, 17.121], [7.671, 4.644, 17.914], [5.432, 5.312, 15.331], [2.299, 3.836, 16.916]]}, "run_times": ["melt and quench of 2 cells with the learned potential PET-MAD, 64 runs (164 atoms): 2,762 to 4,802 s each on 4 vCPUs (AMD EPYC, Intel Xeon).", "r²SCAN relaxation in VASP, 128 runs (164 atoms): 996 to 7,577 s each on 16 vCPUs (AMD EPYC, Intel Xeon).", "HSE06 single point in VASP, 4 runs (164 atoms): 1,537 to 2,194 s each on 16 vCPUs (AMD EPYC, Intel Xeon)."]}